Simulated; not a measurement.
{"property": "capture of carriers at a defect's level", "host": "monoclinic ZrO₂", "formula": "ZrO2", "space_group": "P2_1/c", "defect": "N on a site of O", "symbol": "N_O", "level": "(+3/+2)", "lies_on": "site 2 of O's 2 kinds (3 Zr at a mean 2.09 Å in the crystal)", "method": "Every value is calculated by DFT, and not measured, in our plane-wave PAW DFT code. Each is under its method's name: the screened hybrid HSE06; DD-r²SCAN, which is r²SCAN with a share of 1/ε∞ = 0.206 of unscreened exact exchange; the middle-range hybrid HISS; or plain r²SCAN, whose gap is too narrow. The cell has 144 sites, on r²SCAN's lattice, with one mean-value k-point and smooth cutoffs centred on 510 eV (HSE06 and HISS) and 540 eV (DD-r²SCAN and r²SCAN). Each charge's start came from a search of many sites, shapes and spins in r²SCAN and HSE06, on an earlier build. HSE06 relaxed those starts. To find two states that a downhill path joins, one charge's structure is then given the other charge and relaxed. Each method relaxed both states at those spins, and followed each along the line through the minima, with closed shells kept unpolarised. Lower electronic states were searched for at both minima's structures, and not at the other points. The points take a looser SCF tolerance than the default, which moved a test's energy by under 0.2 meV. Where the carrier leaves its orbital on the defect, the difference of the two curves is extended as a straight line. Levels have Kumagai and Oba's correction (Phys. Rev. B 89, 195205), and count from that method's own band edges. The ions beyond the cell are added, as a second vibration that a point charge displaces, to the relaxation energies, Huang–Rhys factors, light, barriers and cross-sections. Cross-sections follow Alkauskas, Yan and Van de Walle (Phys. Rev. B 90, 075202), on each method's anharmonic curves. All take HSE06's electron–phonon coupling with the bands within 26 meV of the edge, uncorrected for the cell's charge, and a point charge's Sommerfeld factor at HSE06's harmonic mean mass. That analysis is by our own code. There is no spin–orbit coupling, dispersion term, vibrational entropy or narrowing of the gap by vibrations.", "lab_check": {"result": "This kind missed most of the marks that were set before it was compared with measurements. Only its levels passed. The figures are HSE06's, mostly for Si, Ge and GaN, and no gate oxide or silicon nitride was checked.", "levels": "Passed in HSE06 and DD-r²SCAN, and missed in the other two. 55 of 57 were found, and missed by 0.13 eV on average (10% of the gap), and by up to 0.67. DD-r²SCAN's missed by 0.13, HISS's by 0.18 and r²SCAN's by 0.28. Differences within a host missed by 0.14 eV, which is 90% of their mean size, though those over 0.2 eV had the right sign in 93% of pairs. The only three in oxides (Ga₂O₃ and ZnO) were all about 0.4 eV too shallow (34 to 71% of their depth). HSE06's gaps of GaN and AlN are 8% too narrow, and the other hybrids' 5 to 16% too wide. Oxides' gaps may be further off.", "relaxation_energies": "Missed. 20 were too large by 0.17 eV on average (53% of the measured mean), as an offset and not a factor, and the other hybrids' were larger still. In GaN about 0.07 eV of that comes from how the measured ones are defined. Changes within a host were good to 28%, and those over 0.1 eV had the right sign in 96% of pairs. Ten phonon energies were 37% too low, largely as they leave out the ions beyond the cell.", "light": "Missed. All 16 energies were too low, by 0.45 eV on average (17%; DD-r²SCAN's missed by 12% and HISS's by 11%) and by up to 1.3 in ZnO, though changes over 0.2 eV within a host all had the right sign. Ten widths in GaN were within 11% on average, but their order was unreliable.", "cross_sections": "Missed badly. 30 of 44 got a value. The 16 that release under three times their relaxation energy were off by a median factor of 10, and by up to 10⁵. The other 14 were off by a median factor of about 6,000, and by up to 10¹⁰ or more, nearly all too low, as were all 7 at attractive centres.", "barriers": "Missed. The cross-sections' own had a value for only 11, which missed by 0.02 eV on average, or as much as their size. Of the 16 classical barriers on the curves, 8 were under 0.1 eV, and the rest were 0.12 to 2.3 eV. So a high barrier or a small cross-section here doesn't show that the real capture is slow."}, "known_error": "A random sample, of 69 levels of 25 defects, was repeated in HSE06 in a cell about twice as large, at one k-point. In gaps over 2 eV the levels moved by 0.3% of the gap on average, the relaxation energies by 1.5% of their mean and the barriers by 5% of theirs. In narrower gaps those were 1.3%, 7% and 27%, the last mostly in a few cases. Cross-sections typically moved under twofold, but at worst by over 10⁵ (in Ge). By the later, fuller set of those repeats, about one in nine distances between the minima, and one in seven Huang–Rhys factors, moved by 10% or more. Searching 26 crossings in all coordinates changed their barriers by about 20% of their mean, and lowered 5 by over 0.1 eV. In a small cell, VASP's HSE06 repeated 172 sums of the two relaxation energies to 0.3% of their mean in the wider gaps, and to 0.5% in the narrower. In one more it ended in another electronic state, and was 55% higher. A barrier that rests on an extended curve is rough. Searching 61 defects again, with three times the random moves, found a lower state at 7 of their 183 stable charges (4%).", "definitions": "Q is the mass-weighted distance along the straight line from the higher charge's minimum (x = 0) to the lower's (x = 1). A charge's relaxation energy is its energy at the other's structure above its own minimum. Its phonon energy is from the cell's curvature along Q about that minimum, and its Huang–Rhys factor counts the phonons in its relaxation. A barrier on the curves is the least classical energy at which the two states meet, with the carrier at its band's edge. Tunnelling or a crossing off the line can make a real activation energy far lower, and a repulsive centre's field adds to it. Marcus's is (released − λ)²/4λ, for the mean relaxation energy λ, where the two are within twofold. A capture is inverted if it releases more than the final charge's relaxation energy. Light's energies are vertical ones, between the level and that band's edge. They're given where they lie in the gap and both charges keep the carrier on the defect, and don't show that it glows. A width is at half height, for a Gaussian. It takes one vibration along the line for all those in the cell, and so is narrower than they would give wherever soft and stiff ones both take part. A cross-section is for direct capture by many phonons alone, into one final structure, and is the coefficient over √(3kT/m), with the density-of-states mass. It leaves out capture through excited or hydrogen-like states, other vibrations, Auger capture and light, so a real one can be far larger. The carrier is taken to be in its band, though many oxides trap holes by themselves. A host's atom between the sites, with an empty site beside it, has sometimes just swung aside by about 1 Å, with its bonds whole. A small v is a vacancy.", "notes_with_values_in_HSE06_unless_they_name_another_method": ["In this host HSE06 traps a hole with no defect, about 0.18 eV from its band's edge. So a defect binds one only by as much as its level is deeper than that.", "Some of these results are doubtful; see the notes after them."], "band_gap_eV": {"HSE06": 5.29, "DD-r²SCAN": 6.01, "HISS": 6.14, "r²SCAN": 4.15}, "level_above_valence_band_eV": {"HSE06": 1.64, "DD-r²SCAN": 1.83, "HISS": 2.07, "r²SCAN": 0.82}, "distance_between_the_minima_u½Å": {"HSE06": 4.96, "DD-r²SCAN": 5.0, "HISS": 5.16, "r²SCAN": 4.64}, "longest_move_of_an_atom_Å": {"HSE06": 0.86, "DD-r²SCAN": 0.87, "HISS": 0.9, "r²SCAN": 0.8}, "part_of_each_relaxation_energy_from_ions_beyond_the_cell_eV": 0.27, "states": [{"charge": 3, "net_spin_μB": 0, "structure_in_HSE06": "One O lies between the sites, with 1 N at 1.43 Å, 2 Zr at 2.22 to 2.25 Å and 5 O at 2.35 to 2.81 Å. One N lies 0.92 Å from a 3-fold site of O, with 2 O at 1.43 to 1.45 Å and 3 Zr at 2.22 to 2.71 Å. A 3-fold site of O is empty, 1.05 Å from the O and 2.46 Å from the N. Those two atoms are 1.43 Å apart.", "relaxation_energy_eV": {"HSE06": 1.92, "DD-r²SCAN": 2.0, "HISS": 2.26, "r²SCAN": 1.42}, "phonon_energy_meV": {"HSE06": 73, "DD-r²SCAN": 71, "HISS": 78, "r²SCAN": 65}, "Huang_Rhys_factor": {"HSE06": 26.0, "DD-r²SCAN": 27.0, "HISS": 28.0, "r²SCAN": 21.0}}, {"charge": 2, "net_spin_μB": 1, "structure_in_HSE06": "One N lies 0.69 Å from a 3-fold site of O, with 1 O at 1.36 Å and 3 Zr at 2.26 to 2.42 Å. Of the host's other atoms, these have drawn apart: Zr–O from 2.16 to 3.20 Å.", "relaxation_is_a_rough_one_from_an_extended_curve_in": "HSE06, HISS and r²SCAN", "relaxation_energy_eV": {"HSE06": 4.16, "DD-r²SCAN": 3.78, "HISS": 4.77, "r²SCAN": 3.64}, "phonon_energy_meV": {"HSE06": 35, "DD-r²SCAN": 35, "HISS": 35, "r²SCAN": 34}, "Huang_Rhys_factor": {"HSE06": 110.0, "DD-r²SCAN": 100.0, "HISS": 130.0, "r²SCAN": 100.0}}], "electron_capture": {"reaction": "N_O(+3) + e⁻ → N_O(+2)", "centre": "attractive", "energy_released_eV": {"HSE06": 3.65, "DD-r²SCAN": 4.18, "HISS": 4.07, "r²SCAN": 3.33}, "barrier_rests_on_an_extended_curve_in": "HSE06, DD-r²SCAN, HISS and r²SCAN", "barrier_on_the_curves_eV": {"HSE06": 0.03, "DD-r²SCAN": 0.0, "HISS": 0.06, "r²SCAN": 0.01}, "Marcus's_barrier_eV": {"DD-r²SCAN": 0.14}, "emitted_light_eV": {"DD-r²SCAN": 0.4}, "doubts_on_the_cross_section": "A value over 1.4e-14 cm² passes what s-wave scattering allows at 300 K, so it only shows that the capture is very fast.", "direct_multiphonon_cross_section_at_300_K_cm²": {"HSE06": 2.5e-13, "DD-r²SCAN": 7e-13, "HISS": 1.4e-13, "r²SCAN": 4.1e-13}, "its_range_among_the_hybrids_in_decades": 0.7, "in_HSE06": {"coupling_eV_per_u½Å": 0.018, "coupling_taken_at": "N_O(+2)", "Sommerfeld_factor_at_300_K": 29.0, "coefficient_at_300_K_cm³_per_s": 1.7e-06, "cross_section_cm²": {"150 K": 4.7e-13, "450 K": 1.7e-13}, "its_activation_energy_near_300_K_eV": -0.02}}, "hole_capture": {"reaction": "N_O(+2) + h⁺ → N_O(+3)", "centre": "repulsive", "energy_released_eV": {"HSE06": 1.64, "DD-r²SCAN": 1.83, "HISS": 2.07, "r²SCAN": 0.82}, "barrier_on_the_curves_eV": {"HSE06": 0.04, "DD-r²SCAN": 0.01, "HISS": 0.02}, "Marcus's_barrier_eV": {"DD-r²SCAN": 0.1}, "absorbed_light_that_frees_the_carrier_eV": {"DD-r²SCAN": 5.61}, "doubts_on_the_cross_section": "In HSE06 and r²SCAN the curves cross close to the minimum at which the coupling was taken, where a coupling that is linear in the move vanishes, so the cross-section may be off tenfold or more, mostly by being too small. A point charge overstates the repulsion of so heavy or weakly screened a carrier.", "direct_multiphonon_cross_section_at_300_K_cm²": {"HSE06": 5.1e-20, "r²SCAN": 1.4e-21}, "in_HSE06": {"coupling_eV_per_u½Å": 0.081, "coupling_taken_at": "N_O(+2)", "Sommerfeld_factor_at_300_K": 2.9e-05, "coefficient_at_300_K_cm³_per_s": 3.3e-13, "cross_section_cm²": {"150 K": 1.4e-21, "450 K": 3e-19}, "its_activation_energy_near_300_K_eV": 0.12}}, "agreement_between_methods": {"the_level_lies": {"in the gap's lower half": "HSE06, DD-r²SCAN, HISS and r²SCAN"}, "the_lower_barrier_on_the_curves_is": {"neither, within 0.05 eV or both too high": "HSE06, DD-r²SCAN and HISS", "the electron's": "r²SCAN"}, "the_electron's_capture_is": {"not inverted": "HSE06, HISS and r²SCAN", "inverted": "DD-r²SCAN"}, "the_hole's_capture_is": {"not inverted": "HSE06, DD-r²SCAN, HISS and r²SCAN"}, "range_of_λ_among_the_hybrids_as_percent_of_its_mean": 20}, "atoms_in_HSE06": {"orbital_that_takes_the_carrier": "By Löwdin's projections at x = 0.5 and one k-point, which can make like atoms differ, it has 45% on N1 (mostly p), 22% on O2 (mostly p), 10% on O1 (mostly p) and 6% on Zr3 (mostly d), and 1% on the half of the atoms that is furthest from the defect.", "bonds_and_near_distances_that_change_most_Å_from_+3_to_+2": ["O2–N1 1.445 → 2.618", "Zr7–O2 2.470 → 2.046", "Zr6–O2 2.518 → 2.149", "Zr3–N1 2.712 → 2.423", "O10–Zr7 2.119 → 2.292", "Zr5–N1 2.379 → 2.261"], "columns": "atom | place at x = 0, in Å from the defect's middle | move to x = 1, in Å | moments at x = 0 and 1, in μB | Bader charges likewise", "nearest_atoms": ["N1 | 0.03 0.10 1.29 | -0.10 0.30 -0.18 | 0.00 0.57 | -0.28 -0.55", "O1 | -0.04 -0.11 -0.12 | 0.01 0.10 -0.06 | 0.00 0.17 | -0.92 -0.86", "O2 | 0.24 -1.16 1.97 | -0.18 -0.65 0.54 | 0.00 0.05 | -0.92 -1.32", "Zr1 | 1.85 -1.12 -0.81 | 0.01 -0.01 0.01 | 0.00 0.01 | 2.74 2.72", "Zr2 | -1.84 -0.66 2.19 | 0.15 -0.05 0.00 | 0.00 0.01 | 2.66 2.71", "Zr3 | -1.30 1.69 -0.46 | -0.02 0.05 -0.02 | 0.00 0.07 | 2.71 2.69", "Zr4 | -0.80 -0.74 -3.21 | 0.00 0.01 0.01 | 0.00 0.00 | 2.72 2.71", "O3 | -2.10 0.46 -2.06 | -0.01 0.03 -0.02 | 0.00 0.00 | -1.40 -1.40", "Zr5 | 1.42 1.97 1.77 | -0.01 0.02 -0.04 | 0.00 0.01 | 2.70 2.69", "O4 | 0.93 -1.64 -2.66 | -0.01 -0.01 0.02 | 0.00 0.00 | -1.34 -1.35", "O5 | 2.52 0.40 0.53 | -0.01 0.00 -0.01 | 0.00 0.01 | -1.36 -1.37", "O6 | 0.49 2.53 -0.09 | 0.00 0.08 -0.05 | 0.00 0.03 | -1.34 -1.34", "O7 | 0.66 -2.73 -0.23 | -0.07 0.10 0.09 | 0.00 0.01 | -1.32 -1.32", "O8 | 0.40 0.84 -3.73 | 0.01 0.00 0.00 | 0.00 0.00 | -1.35 -1.35", "Zr6 | 0.89 -0.97 4.39 | -0.02 -0.10 -0.04 | 0.00 0.00 | 2.73 2.74", "Zr7 | 1.37 -3.33 1.65 | -0.08 0.07 0.10 | 0.00 0.00 | 2.73 2.73", "O9 | -0.46 -4.20 1.54 | 0.04 -0.18 -0.11 | 0.00 0.00 | -1.34 -1.33", "O10 | 2.41 -4.80 0.54 | 0.02 -0.02 -0.02 | 0.00 0.00 | -1.37 -1.39"]}, "curves_in_HSE06": {"columns": "x | Q in u½Å | the cell's energy in eV above its own minimum, of N_O(+3) | of N_O(+2). Brackets mark a point that the curve leaves out, as one charge's electrons are changing their state there or before it, and a dash one that wasn't obtained.", "points": ["-0.30 | -1.51 | 2.676 | –", "-0.24 | -1.21 | 1.456 | –", "-0.18 | -0.87 | 0.623 | –", "-0.14 | -0.67 | 0.333 | (3.636)", "0.00 | 0.00 | 0.000 | (3.257)", "0.12 | 0.62 | 0.141 | (2.924)", "0.25 | 1.24 | 0.410 | 2.192", "0.38 | 1.86 | 0.682 | 1.479", "0.50 | 2.48 | 0.918 | 0.922", "0.62 | 3.10 | 1.116 | 0.512", "0.75 | 3.72 | 1.293 | 0.226", "0.88 | 4.34 | 1.469 | 0.056", "1.00 | 4.96 | 1.653 | 0.000", "1.20 | 5.94 | 2.002 | 0.138", "1.41 | 7.01 | 2.558 | 0.594", "1.64 | 8.13 | 3.382 | 1.306", "1.94 | 9.65 | (4.918) | 2.728"]}, "host_crystal": {"primitive_cell_Å": ["5.1534 0.0000 -0.0098", "0.0000 5.2249 0.0000", "-0.8617 0.0000 5.2606"], "supercell_matrix": [[-1, -2, -1], [1, -2, 1], [-2, 1, 1]], "nearest_image_Å": 12.5, "means_over_directions_in_r²SCAN": {"optical_permittivity": 4.86, "static_permittivity": 20.1, "mean_longitudinal_optical_phonon_meV": 87}, "masses_of_one_band_and_valley_in_HSE06": {"electron": {"density_of_states": 3.1, "harmonic_mean": 1.4}, "hole": {"density_of_states": 3.3, "harmonic_mean": 2.6}}}, "notes_on_the_results": {"notes_with_values_in_HSE06_unless_they_name_another_method": ["N_O(+3) is never the lowest charge (a negative U), by at least 0.16 eV: +4 and +2 are equal at 1.52 eV from the valence band's edge.", "In the search for starts N_O(+3) had another spin within 0.1 eV, so its spin is undecided.", "At the other charge's structure N_O(+3) has a lower electronic state than the one whose values are given: by 0.60 eV in HSE06 (net spin 2 μB), 0.80 eV in DD-r²SCAN (net spin 2 μB), 0.83 eV in HISS (net spin 2 μB) and 0.38 eV in r²SCAN (net spin 2 μB).", "This N_O(+2) lies 0.29 eV above the lowest that was found at that charge, and so is metastable. The level between the two charges' lowest states is at 1.36 eV from the valence band's edge.", "In HSE06, DD-r²SCAN and HISS the carrier changes its orbital on the defect between the minima. The curves keep to one orbital, so barriers beyond that change are less sure.", "In HSE06, DD-r²SCAN, HISS and r²SCAN an atom moves by over 0.6 Å, so one straight vibration describes the change only roughly."]}, "run_times": ["HSE06 relaxation and search for lower electronic states in our DFT code, 4 runs (144 atoms): 25 to 52 s each on one H100.", "HSE06 in our DFT code: both charges' relaxations, the points of both curves, and the searches for lower electronic states (144 atoms): 289 s on one H100.", "HSE06 relaxation of the perfect supercell, and band edges in the primitive cell, in our DFT code (144 atoms): 16 s on one H200.", "HSE06 electron–phonon couplings with the band edges in our DFT code (144 atoms): 139 s on one H100.", "DD-r²SCAN in our DFT code: both charges' relaxations, the points of both curves, and the searches for lower electronic states (144 atoms): 362 s on one H100.", "DD-r²SCAN relaxation of the perfect supercell, and band edges in the primitive cell, in our DFT code (144 atoms): 24 s on one H200.", "HISS in our DFT code: both charges' relaxations, the points of both curves, and the searches for lower electronic states (144 atoms): 372 s on one H100.", "HISS relaxation of the perfect supercell, and band edges in the primitive cell, in our DFT code (144 atoms): 33 s on one H200.", "r²SCAN in our DFT code: both charges' relaxations, the points of both curves, and the searches for lower electronic states (144 atoms): 1,054 s on 32 vCPUs (AMD EPYC 9755).", "r²SCAN relaxation of the perfect supercell, and band edges in the primitive cell, in our DFT code (144 atoms): 12 s on 32 vCPUs (AMD EPYC)."]}